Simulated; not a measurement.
{"formula": "Ti13Rh8Al9", "space_group": "R3m", "property": "electric field gradients and quadrupole couplings", "method": {"name": "r²SCAN", "program": "dft", "known_error": "In our tests on 74 crystals, none a known magnet or with a U, 83 quadrupole couplings lay typically 10% from the measured ones, but small ones can be far off, and in four salts with nearly degenerate d orbitals Fe's Mössbauer splittings were mostly 1.6 to 3 times too large."}, "notes": ["The gradients are for atoms at rest. Vzz is the tensor's principal value of largest size. A coupling is the size of eQVzz/h, for the isotope's tabulated quadrupole moment Q (Stone, IAEA, INDC(NDS)-0833, 2021). A site's number counts its element's sites in the structure's order.", "The remaining notes are on the crystal's structure and ground state.", "r²SCAN can give a metal moments that are too large, or that the real one lacks, and can choose the wrong order."], "caution": "Some of these results are doubtful; see the notes after them.", "values": {"sites": {"Ti1": {"Vzz_1e21_V_per_m2": 0.24, "asymmetry": 0.33, "isotope": "49Ti", "quadrupole_coupling_size_MHz": 1.43, "highest_NQR_line_MHz": 0.304}, "Ti2": {"Vzz_1e21_V_per_m2": 4.47, "asymmetry": 0.1, "isotope": "49Ti", "quadrupole_coupling_size_MHz": 26.7, "highest_NQR_line_MHz": 5.71}, "Ti3": {"Vzz_1e21_V_per_m2": 3.06, "asymmetry": 0.26, "isotope": "49Ti", "quadrupole_coupling_size_MHz": 18.3, "highest_NQR_line_MHz": 3.89}, "Ti4": {"Vzz_1e21_V_per_m2": 0.58, "asymmetry": 0.85, "isotope": "49Ti", "quadrupole_coupling_size_MHz": 3.45, "highest_NQR_line_MHz": 0.681}, "Ti5": {"Vzz_1e21_V_per_m2": 3.24, "asymmetry": 0.17, "isotope": "49Ti", "quadrupole_coupling_size_MHz": 19.4, "highest_NQR_line_MHz": 4.14}, "Rh1": {"Vzz_1e21_V_per_m2": -0.58, "asymmetry": 0.29}, "Rh2": {"Vzz_1e21_V_per_m2": -0.11, "asymmetry": 0.09}, "Rh3": {"Vzz_1e21_V_per_m2": 1.63, "asymmetry": 0.25}, "Rh4": {"Vzz_1e21_V_per_m2": -1.79, "asymmetry": 0.37}, "Al1": {"Vzz_1e21_V_per_m2": -0.67, "asymmetry": 0.02, "Vzz_axis": "along c (towards a neighbouring Rh)", "isotope": "27Al", "quadrupole_coupling_size_MHz": 2.37, "highest_NQR_line_MHz": 0.711}, "Al2": {"Vzz_1e21_V_per_m2": 1.62, "asymmetry": 0.01, "Vzz_axis": "along c", "isotope": "27Al", "quadrupole_coupling_size_MHz": 5.75, "highest_NQR_line_MHz": 1.72}, "Al3": {"Vzz_1e21_V_per_m2": 4.03, "asymmetry": 0.0, "Vzz_axis": "along c", "isotope": "27Al", "quadrupole_coupling_size_MHz": 14.3, "highest_NQR_line_MHz": 4.29}, "Al4": {"Vzz_1e21_V_per_m2": 0.92, "asymmetry": 0.04, "Vzz_axis": "at 62° to its shortest bond (to Rh)", "isotope": "27Al", "quadrupole_coupling_size_MHz": 3.25, "highest_NQR_line_MHz": 0.976}, "Al5": {"Vzz_1e21_V_per_m2": 4.23, "asymmetry": 0.1, "isotope": "27Al", "quadrupole_coupling_size_MHz": 15.0, "highest_NQR_line_MHz": 4.49}}}, "structure": {"cell": {"a": 8.664, "c": 21.33}, "sites": [["Ti", "3a", 0, 0, 0], ["Ti", "9b", 0.1239, 0.8761, 0.341], ["Ti", "9b", 0.1408, 0.8592, 0.6925], ["Ti", "9b", 0.1707, 0.8293, 0.8299], ["Ti", "9b", 0.1998, 0.8002, 0.2175], ["Rh", "3a", 0, 0, 0.1223], ["Rh", "3a", 0, 0, 0.6258], ["Rh", "9b", 0.1651, 0.8349, 0.9551], ["Rh", "9b", 0.1687, 0.8313, 0.4566], ["Al", "3a", 0, 0, 0.2414], ["Al", "3a", 0, 0, 0.4517], ["Al", "3a", 0, 0, 0.7768], ["Al", "9b", 0.1597, 0.8403, 0.0829], ["Al", "9b", 0.2096, 0.7904, 0.57]], "relaxed_in": "r²SCAN", "starting_structure": "a guess, made by putting other elements into another crystal's structure, and relaxing or resizing it with learned potentials"}, "ground_state": {"method": "r²SCAN", "program": "dft", "energy_above_hull_meV_per_atom": 0, "magnetic_order": "ferrimagnetic", "kind_of_order_is_decided_in_this_method": false}, "notes_on_the_results": {"notes": ["By Löwdin's projections, Al2's p orbital along the axis of Vzz holds 0.86 electrons, and the two across it 0.82 each on average; Al3's p orbital along the axis of Vzz holds 0.73 electrons, and the two across it 0.90 each on average; Al5's p orbital along the axis of Vzz holds 0.72 electrons, and the two across it 0.91 each on average. These counts move charge from anions to cations, so they compare only between sites with like neighbours, and to about 0.03 electron. In our tests an imbalance of under 0.2 electron followed the gradient poorly.", "At Ti1, Ti2, Ti3, Ti4, Ti5, Rh1, Rh2, Rh3 and Rh4, a coarser mesh of k-points may change the gradient by up to a quarter, or by 0.04 × 10²¹ V/m² where it is small.", "The gradients are those of the magnetic state, whose order, uneven filling of the orbitals or slight distortion can give a site a gradient or an asymmetry that the structure's symmetry forbids. Where it makes a site's atoms differ, the largest is given. Vzz runs from +3.11 to +3.24 at Ti5, from +1.26 to +1.63 at Rh3 and from −1.79 to −1.69 at Rh4. An NQR line leaves out the hyperfine field of that order, which would split it.", "Where the asymmetry is near 1, Vzz's sign and axis say little.", "The remaining notes are on the crystal's structure and ground state.", "The magnetic order is undecided, since the lowest states are too close to rank with confidence.", "In its magnetic order, a distortion shifts atoms by up to 0.01 Å, which is averaged out in the structure that is given."]}, "run_times": {"this_property": ["r²SCAN single point with electric field gradients, 2 runs (30 atoms, spin-polarised): 3.1 min (6×6×6 k-mesh) and 4.0 min (5×5×5 k-mesh) on 16 vCPUs.", "r²SCAN single point (30 atoms, 6×6×6 k-mesh, spin-polarised): 8.2 min on 16 vCPUs (Intel Xeon).", "Together these used 4.0 vCPU-hours."]}}